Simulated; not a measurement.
{"formula": "Pd8Ga2P", "space_group": "C2/m", "property": "Bader charges", "method": {"name": "r²SCAN, with Bader's analysis of the density", "program": "our DFT code", "known_error": "In our tests on over 100 crystals, our DFT code's and VASP's mean charges of an element differed by 0.01 e in the median, and by about 0.3 e at most, in perchlorates, where our DFT code's match a calculation with all the electrons."}, "notes": ["Sites are numbered by element in the order of the structure's list, and are given only where an element's atoms differ by 0.05 e or more.", "A Bader charge is not an oxidation state: in a salt it's usually smaller, and in an alloy it also counts how the atoms share the space.", "Our own script averages the atoms' charges, and gives any maximum of the density on a bond between two like atoms of a non-metal or metalloid to those atoms.", "Electrons between the atoms, as in an electride, count as an atom's unless the density has a maximum there."], "structure": {"cell": {"a": 15.275, "b": 4.101, "c": 5.444, "beta": 106.76}, "sites": [["Pd", "4i", 0.098, 0, 0.4262], ["Pd", "4i", 0.149, 0, 0.9612], ["Pd", "4i", 0.2861, 0, 0.6983], ["Pd", "4i", 0.4775, 0, 0.2286], ["Ga", "4i", 0.3173, 0, 0.2773], ["P", "2a", 0, 0, 0]], "relaxed_in": "r²SCAN", "starting_structure": "a calculated one from the Alexandria database"}, "values": {"mean_charges_e": {"Pd": -0.18, "Ga": 0.67, "P": 0.1}, "charges_of_unlike_sites_e": {"Pd1": -0.13, "Pd2": -0.25, "Pd3": -0.25, "Pd4": -0.08}, "mean_basin_volumes_Å3": {"Pd": 16.1, "Ga": 11.3, "P": 12.2}}, "ground_state": {"method": "r²SCAN", "program": "our DFT code", "energy_above_hull_meV_per_atom": 24, "magnetic_order": "none"}, "run_times": {"this_property": ["Our DFT code, r²SCAN single point with Bader charges (11 atoms, 576 k-points): 32 s on 16 vCPUs (Intel Xeon)."]}}